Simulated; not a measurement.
{"formula": "La(BF4)3", "space_group": "P6_3/m", "property": "refractive index and optical absorption", "method": {"name": "r²SCAN by independent particles, moved to HSE06's gap, without excitons, local fields, phonons or spin–orbit coupling", "program": "dft", "known_error": "In our tests on 54 crystals with direct gaps over 1.2 eV, it missed the refractive index measured below the gap by 3% on average, while Abbe numbers were about a quarter too high, and absorption near the edge was often only half the measured."}, "notes": ["r²SCAN misplaces the f levels of La, so the transitions from or to them are unreliable.", "The onsets rest on HSE06's gap, which is too narrow in such halides, and leave out excitons, which lower a real edge and so take back part of that error. In our tests on five, that gap lay from 1.5 eV under the measured edge of absorption to 0.3 above it.", "Coordinates of k are in the reciprocal axes of the conventional cell.", "The remaining notes are on the crystal's structure and ground state.", "The gap of a halide in r²SCAN is typically 25 to 35% too narrow, by our tests."], "caution": "Some of these results are doubtful; see the notes after them.", "values": {"refractive_index_at_long_wavelengths": 1.35, "electronic_permittivity": 1.84, "refractive_index_at_589_nm": 1.36, "birefringence_at_long_wavelengths": 0.002, "birefringence_at_589_nm": 0.002, "abbe_number": 140, "onset_of_direct_absorption_at_1_per_μm_eV": 9.31, "onset_above_band_gap_eV": 0.04, "onset_of_direct_absorption_at_10_per_μm_eV": 9.38, "direct_absorption_at_589_nm_per_μm": 0, "efficiency_of_an_ideal_solar_cell_0.5_μm_thick_by_direct_absorption_percent": 0.0}, "structure": {"cell": {"a": 9.113, "c": 5.895}, "sites": [["La", "2c", "1/3", "2/3", 0.25], ["B", "6h", 0.3846, 0.0935, 0.25], ["F", "6h", 0.0243, 0.4698, 0.25], ["F", "6h", 0.2161, 0.0152, 0.25], ["F", "12i", 0.1996, 0.7421, 0.5563]], "relaxed_in": "r²SCAN", "starting_structure": "a guess, made by putting other elements into another crystal's structure, and relaxing or resizing it with learned potentials"}, "ground_state": {"method": "r²SCAN", "program": "dft", "energy_above_hull_meV_per_atom": 0, "magnetic_order": "none"}, "notes_on_the_results": {"notes": ["Every transition is moved up by 2.91 eV, which makes the least direct gap 9.29 eV, as in HSE06. That is also its band gap, to within 0.02 eV.", "The transition across r²SCAN's least direct gap, at a point near k = (0.5, 0, 0.36), is weak: its Kane energy 2|p|²/m is 0.02 eV, as a mean over polarisations. Several states lie at each end, and the Kane energy is summed over those at one end. No transition at that point up to 3.0 eV higher has a mean Kane energy of 1 eV. But absorption is strong just above that gap, so the transition across the least direct gap doesn't describe the edge.", "The polarisations' onsets lie close together: their spread, from where one reaches 1 per μm to where all do, is 0.04 eV.", "Up to 16 eV, the mean ε₂, smoothed, has peaks of 0.24 at 9.4 eV, 0.37 at 10.6 eV, 0.46 at 12.3 eV and 1.7 at 13.8 eV.", "Spin–orbit coupling, which is left out, narrows the band gap by 0.08 eV, and may move the onsets by as much."]}, "run_times": {"this_property": ["HSE06 single point with band energies (32 atoms, 16 k-points, bands at 4 k-points): 43 s on 16 vCPUs (AMD EPYC).", "r²SCAN single point with independent-particle optics, 2 runs (32 atoms, 45 k-points): 31 s (1 k-point for the optics, 88 empty bands) and 17 min (123 empty bands) on 4 vCPUs (AMD EPYC).", "Together these used 82 vCPU-minutes."]}}